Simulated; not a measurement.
{"formula": "SrSeO4", "space_group": "P2_1/c", "property": "electric field gradients and quadrupole couplings", "method": {"name": "r²SCAN", "program": "dft", "known_error": "In our tests on 74 crystals, 83 quadrupole couplings of various elements lay typically 10% from the measured ones, and within 25% four times in five, though small ones can be far off."}, "notes": ["The gradients are for atoms at rest. Vzz is the tensor's principal value of largest size. A coupling is the size of eQVzz/h, for the isotope's tabulated quadrupole moment Q (Stone, IAEA, INDC(NDS)-0833, 2021). A site's number counts its element's sites in the structure's order.", "The remaining notes are on the crystal's structure and ground state.", "The gap in r²SCAN is typically 20 to 30% too narrow, by our tests."], "structure": {"cell": {"a": 6.87, "b": 7.355, "c": 8.665, "beta": 127.01}, "sites": [["Sr", "4e", 0.1789, 0.1568, 0.2796], ["Se", "4e", 0.3085, 0.6649, 0.1935], ["O", "4e", 0.1164, 0.6622, 0.6147], ["O", "4e", 0.1913, 0.5047, 0.2469], ["O", "4e", 0.3288, 0.6098, 0.0194], ["O", "4e", 0.4109, 0.2152, 0.1241]], "relaxed_in": "r²SCAN", "starting_structure": "a measured one from the Crystallography Open Database"}, "values": {"sites": {"Sr": {"Vzz_1e21_V_per_m2": 4.51, "asymmetry": 0.35, "isotope": "87Sr", "quadrupole_coupling_size_MHz": 33.3, "highest_NQR_line_MHz": 5.49}, "Se": {"Vzz_1e21_V_per_m2": -0.98, "asymmetry": 0.44}, "O1": {"Vzz_1e21_V_per_m2": 16.7, "asymmetry": 0.08, "Vzz_axis": "towards a neighbouring Se", "isotope": "17O", "quadrupole_coupling_size_MHz": 10.4, "highest_NQR_line_MHz": 3.1}, "O2": {"Vzz_1e21_V_per_m2": 17.1, "asymmetry": 0.08, "Vzz_axis": "towards a neighbouring Se", "isotope": "17O", "quadrupole_coupling_size_MHz": 10.6, "highest_NQR_line_MHz": 3.18}, "O3": {"Vzz_1e21_V_per_m2": 16.8, "asymmetry": 0.01, "Vzz_axis": "towards a neighbouring Se", "isotope": "17O", "quadrupole_coupling_size_MHz": 10.4, "highest_NQR_line_MHz": 3.13}, "O4": {"Vzz_1e21_V_per_m2": 17.3, "asymmetry": 0.04, "Vzz_axis": "towards a neighbouring Se", "isotope": "17O", "quadrupole_coupling_size_MHz": 10.7, "highest_NQR_line_MHz": 3.21}}}, "ground_state": {"method": "r²SCAN", "program": "dft", "energy_above_hull_meV_per_atom": 0, "magnetic_order": "none"}, "notes_on_the_results": {"notes": ["By Löwdin's projections, O2's p orbital along the axis of Vzz holds 1.37 electrons, and the two across it 1.80 each on average; O3's p orbital along the axis of Vzz holds 1.37 electrons, and the two across it 1.79 each on average; O4's p orbital along the axis of Vzz holds 1.36 electrons, and the two across it 1.79 each on average. These counts move charge from anions to cations, so they compare only between sites with like neighbours, and to about 0.03 electron. They can explain a change of tens of percent in a gradient, but no smaller one."]}, "run_times": {"this_property": ["r²SCAN single point with electric field gradients (24 atoms, 120 k-points): 7 s on 16 vCPUs (AMD EPYC).", "r²SCAN single point (24 atoms, 120 k-points): 11 s on 16 vCPUs (AMD EPYC).", "Together these used 4.8 vCPU-minutes."]}}